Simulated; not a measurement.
{"formula": "CsCaCl3", "space_group": "Pm-3m", "property": "the band gap in the modified Becke–Johnson potential, a semilocal stand-in for a hybrid", "method": {"name": "the mBJ potential, starting from the crystal as relaxed in r²SCAN+rVV10", "program": "VASP 6.6.1", "run_in": "mBJ", "in_general": "Tran and Blaha's potential (2009) is made for gaps. It is self-consistent on the ground state's structure and magnetic order, without spin–orbit coupling. In our tests against measured gaps, it erred by 0.2 eV without bias for 29 common s–p semiconductors, where r²SCAN was 0.55 too low. mBJ averaged 0.7 too low for wide-gap insulators, 0.4 for empty d shells and 1.3 for copper(I). Open d shells can be far off. VASP gives the potential and its levels, and our own scripts find the band edges.", "caveats": ["The authors of mBJ fitted its two parameters to the measured band gaps of 23 solids, and this crystal may have been among them."]}, "structure": {"cell": {"a": 5.367}, "sites": [["Cs", "1a", 0, 0, 0], ["Ca", "1b", 0.5, 0.5, 0.5], ["Cl", "3c", 0, 0.5, 0.5]], "relaxed_in": "r²SCAN+rVV10", "starting_structure": "the ideal cubic perovskite, at the Materials Project's calculated volume"}, "values": {"band_gap_in_mBJ_in_eV": 6.84, "excess_of_the_least_direct_gap_over_the_band_gap_in_mBJ_in_eV": 0.23}, "notes_on_the_results": {"notes": ["Band gap in mBJ, by VASP, on the structure that r²SCAN+rVV10 gave: 6.84 eV, indirect, from R to Γ. The least direct gap is 7.07 eV, at Γ.", "The potential's strength c, which follows from the cell's mean of |∇ρ|/ρ, is 1.35. Becke and Johnson's own potential has c = 1.", "Band gap in r²SCAN+rVV10 itself, by our DFT code in the ground state: 6.11 eV, indirect, from R to Γ."]}, "run_times": {"this_calculation": ["VASP, mBJ ground state and band-edge search (5 atoms, 54 k-points): 53 s on 16 vCPUs (Intel Xeon)."]}}